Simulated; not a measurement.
{"formula": "Ta3MoCo2", "space_group": "Fmm2", "property": "optical response and colour of a metal", "method": {"name": "r²SCAN", "program": "dft", "known_error": "In our tests on 21 metals, its reflectance near 633 nm missed the measured one by 4 percentage points in the median, but by 19 to 28 in copper, TiN and AuAl₂, and in an earlier test by 38 in VN."}, "notes": ["The spectrum is that of independent particles, without local fields or spin–orbit coupling. The free electrons' damping isn't calculated, but taken as 0.1 eV. The transitions between bands are smeared by 0.1 eV, and their lifetimes, which would smooth peaks and dips, are left out.", "A reflectance is a flat surface's at normal incidence, and the colour is that of its mirror reflection in daylight. They and ε are means over polarisations. The film is free-standing and has that mean ε, and the sunlight is AM1.5G. The sphere is far smaller than the wavelength, and a value for a range is a mean over photon energy.", "The lowest plasmon is taken as the first energy at which ε₁ rises through zero with an ε₂ under 2, or under 5 if that zero is sharp. The strongest peak of energy loss can lie far higher. Over 8 eV ε₁ often grazes zero, so the plasmon can be many eV wide, and another zero could have counted. Its energy hasn't been tested against measurement.", "The remaining notes are on the crystal's structure and ground state.", "r²SCAN puts the magnetic metals Cr, Fe and Co too low in energy beside many of their compounds, so one that has been made can seem unstable, most of all where that element is among its competing phases."], "values": {"unscreened_plasma_energy_of_free_electrons_eV": 3.29, "least_unscreened_plasma_energy_over_polarisations_eV": 3.17, "polarisation_of_plasmon_and_onset": "none, as they are those of the mean ε", "lowest_plasmon_eV": 20.99, "interband_onset_eV": null, "reflectance_percent": {"450 nm": 56, "550 nm": 60, "633 nm": 60, "650 nm": 61}, "permittivity_at_633_nm": {"ε1": 0.42, "ε2": 31}, "interband_ε2": {"0.5 eV": 87, "0.75 eV": 61, "1 eV": 48, "1.25 eV": 43, "1.5 eV": 39, "2 eV": 31, "3 eV": 23, "5 eV": 14}, "colour_CIELAB": {"L*": 82, "a*": 0, "b*": 3, "C*": 3}, "sunlight_absorbed_by_an_opaque_piece_percent": 38, "daylight_through_a_10_nm_film_percent": 15, "width_of_hyperbolic_range_eV": 0.0, "absorption_of_a_small_sphere_in_water_um2_per_um3": {"400 to 700 nm": 10, "700 to 1350 nm": 3.5}, "mean_interband_ε2_from_800_to_2500_nm": 53}, "structure": {"cell": {"a": 4.91, "b": 8.639, "c": 8.449}, "sites": [["Ta", "4a", 0, 0, 0], ["Ta", "8c", 0, 0.1611, 0.3416], ["Mo", "4a", 0, 0, 0.6804], ["Co", "8b", 0.25, 0.25, 0.0915]], "relaxed_in": "r²SCAN", "starting_structure": "a calculated one from the Materials Project"}, "ground_state": {"method": "r²SCAN", "program": "dft", "energy_above_hull_meV_per_atom": 85, "magnetic_order": "none"}, "notes_on_the_results": {"notes": ["The free electrons' plasma energy is 3.29 eV (3.3 along a, 3.2 along b and 3.4 along c). The mean ε₁ first rises through zero at 0.84 eV, but with an ε₂ of 58 that is too damped to count as a plasmon. The lowest zero that is sharp, or has little loss, is the plasmon at 20.99 eV.", "The mean ε₂ of the transitions between bands is already over 1 at 0.3 eV, the lowest energy that is looked at, so no onset is given. A clear window, in which it stays under 1 just above the plasmon, is looked for only where the plasmon lies under 5 eV.", "At 633 nm, by axis, ε is −0.53 + 27i along a, 1.6 + 34i along b and 0.21 + 33i along c. Depending on the polarisation, it reflects 59% along a, 61% along b and 61% along c, a contrast of 2 points.", "The absorption of a small sphere of it in water has no strong, clear peak between 0.5 and 5 eV, but rises to 39 μm² per μm³ by 5 eV. The sphere's plasmon needs ε₁ near −3.5 and a small ε₂.", "From 1.34 eV to 2.94 eV, ε₁ is negative for one polarisation and positive for another, and that is the widest of several such stretches. But to count as hyperbolic it has to be larger in size than ε₂ in both, and no such range is 0.05 eV wide. Within that stretch it comes nearest at 2.24 eV, where ε is 2.3 + 25i along a, −1.8 + 30i along b and −4.0 + 30i along c."]}, "run_times": {"this_property": ["r²SCAN single point with independent-particle optics (6 atoms, 9×9×9 k-mesh, 103 bands, k·p interpolation between the k-points): 1.7 min on 4 vCPUs (AMD EPYC)."]}}